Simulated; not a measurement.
{"formula": "KFeCr2O7(O2)", "space_group": "P2_1/m", "property": "magnetic ordering temperature, exchange couplings and magnons", "method": {"name": "r²SCAN+U (U = 2.5 eV on Fe and 1 eV on Cr) fit to collinear orders' energies, with a classical Monte Carlo", "program": "The DFT code and UppASD 6.0.2", "known_error": "On oxides and fluorides with a U it was mostly too low, and came within a quarter of the measured ordering temperature for 7 of 9 in our first test but only 1 of 11 in a second, where it gave 0.1 to 2 times the measured one, and it was far too high for a ferromagnetic iodide."}, "notes": ["These values belong to the calculated collinear order, which may well not be the real one, and another order would have others.", "The couplings are from the energies of collinear orders, with the relaxed crystal held. 16 runs were made, in cells of up to 52 atoms. The k-meshes have 24 to 48 points.", "The model leaves out anisotropy, which can hold a collinear order against a small gain.", "The Curie–Weiss temperature is much rougher than an ordering temperature, and can have the wrong sign where couplings compete.", "A coupling's neighbours are the number of such pairs that an atom of its first site has, on average.", "With the same couplings, quantum spins S would have mean-field and Curie–Weiss temperatures (S + 1)/S times as large as these classical ones.", "With a U the couplings and magnons may still be too strong. Classical spins order too low, which can hide that in the temperature.", "The remaining notes are on the crystal's structure and ground state.", "In our tests on oxides, the gap in r²SCAN with a U missed measured ones by 0.5 eV on average, and was about as often too wide as too narrow.", "r²SCAN+U can choose the wrong magnetic order, or give one to a crystal that really has none."], "caution": "Some of these results are doubtful; see the notes after them.", "structure": {"cell": {"a": 7.5, "b": 5.463, "c": 9.562, "beta": 93.09}, "sites": [["K", "2e", 0.018, 0.25, 0.2075], ["Fe", "2e", 0.525, 0.25, 0.2481], ["Cr", "2e", 0.2085, 0.25, 0.6187], ["Cr", "2e", 0.714, 0.25, 0.9017], ["O", "2e", -0.0022, 0.25, 0.6118], ["O", "2e", 0.2614, 0.25, 0.442], ["O", "2e", 0.4453, 0.25, 0.4385], ["O", "2e", 0.6271, 0.25, 0.0551], ["O", "2e", 0.928, 0.25, 0.9234], ["O", "4f", 0.2856, 0.4996, 0.6975], ["O", "4f", 0.3469, 0.5007, 0.1871]], "relaxed_in": "r²SCAN+U (U = 2.5 eV on Fe and 1 eV on Cr)", "starting_structure": "a calculated one from the Alexandria database"}, "values": {"curie_temperature_K": null, "mean_field_temperature_K": null, "curie_weiss_temperature_K": 3.3, "model_keeps_the_order": false, "magnon_bandwidth_meV": null, "mean_spins_with_what_they_induce_μB": {"Fe": 5.0}, "chief_couplings": [{"pair": "Fe–Fe", "distance_Å": 5.47, "neighbours": 2, "J_meV": -0.17}, {"pair": "Fe–Fe", "distance_Å": 5.47, "neighbours": 2, "J_meV": 0.08}, {"pair": "Fe–Fe", "distance_Å": 5.57, "neighbours": 2, "J_meV": 0.52}, {"pair": "Fe–Fe", "distance_Å": 7.5, "neighbours": 2, "J_meV": 0.01}, {"pair": "Fe–Fe", "distance_Å": 9.19, "neighbours": 2, "J_meV": -0.01}]}, "ground_state": {"method": "r²SCAN+U", "program": "dft", "energy_above_hull_meV_per_atom": 91, "magnetic_order": "ferromagnetic", "kind_of_order_is_decided_in_this_method": false}, "notes_on_the_results": {"notes": ["They are fitted to E = −Σ J e·e over pairs of unit vectors, so a positive J favours parallel spins. There are 7 couplings, out to 9.3 Å, which take in those of longer bonds. Of the couplings, 2 are too small to tell from none, and taken as none. The fit misses the energies by 0.01 meV per spin, where those energies span 1.4 meV per spin. One of the orders lies 0.36 meV per spin below the calculated order.", "All of one atom's couplings add up to: Fe +0.86 meV.", "Cooled in UppASD, the model ends in another collinear order, 0.36 meV per spin below this order. That gain is 45.7% of the cooled state's energy. In that state the Fe–Fe pairs at 5.47 Å that are parallel in this order have a mean cosine of 0.00, and the Fe–Fe pairs at 9.19 Å that are parallel in this order have a mean cosine of −1.00.", "In a classical Monte Carlo (UppASD) the cooled state orders at 3.1 K, against 6.1 K in mean field. Since that state isn't the collinear order that was calculated, neither of its temperatures is given as a value. In one direction its order has next to no stiffness, since its layers or chains are hardly coupled or since couplings cancel, and a lone layer or chain of such spins never quite orders. So the Monte Carlo's figure is only an estimate: the temperature at which the order spreads across the finite sample that was simulated, or across one of its layers. Whether and where the real crystal orders would depend on its anisotropy and on quantum fluctuations, which are left out.", "The remaining notes are on the crystal's structure and ground state.", "The magnetic order is undecided, since the lowest states are too close to rank with confidence.", "The gap depends on the order: in r²SCAN+U and on the same k-points, another state, with opposed spins and no net moment, has a gap that is 0.10 eV wider."]}, "run_times": {"this_property": ["r²SCAN+U single point, 16 runs (spin-polarised): from 20 s (26 atoms, 48 k-points) to 59 s (52 atoms, 24 k-points) on 16 vCPUs (Intel Xeon), summing to 11 min.", "UppASD, classical Heisenberg Monte Carlo temperature scan with the model's ground state (2 spins and 10 couplings per cell, supercells of some thousands of spins): 24 s on 16 vCPUs (Intel Xeon).", "Together these used 3.1 vCPU-hours."]}}